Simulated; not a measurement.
{"formula": "Y2Pt4GaSn3", "space_group": "P-4m2", "property": "vacancy", "of": {"defect": "Sn vacancy", "charge": 0}, "method": {"name": "r²SCAN supercell, relaxed in a fixed cell", "program": "dft", "known_error": "In 25 pure metals the vacancy's energy was 0.3 eV from the measured one on average and up to 1.1 eV off; no alloy or metallic compound was checked, and of magnetic compounds only two oxides, whose O vacancies were 0.3 and 0.9 eV too high."}, "notes": ["An element's sites are numbered in the order in which the structure lists them.", "The values leave out spin–orbit coupling."], "values": {"formation_energy_with_its_atom_put_in_its_element_eV": null, "element_as": null, "change_of_net_moment_muB": null}, "structure": {"cell": {"a": 4.392, "c": 10.838}, "sites": [["Y", "2g", 0, 0.5, 0.254], ["Pt", "1a", 0, 0, 0], ["Pt", "1b", 0.5, 0.5, 0], ["Pt", "2g", 0, 0.5, 0.6289], ["Ga", "1c", 0.5, 0.5, 0.5], ["Sn", "1d", 0, 0, 0.5], ["Sn", "2g", 0, 0.5, 0.8648]], "relaxed_in": "r²SCAN", "starting_structure": "a guess, made by putting other elements into a known structure and scaling its cell"}, "ground_state": {"method": "r²SCAN", "program": "dft", "energy_above_hull_meV_per_atom": 109, "magnetic_order": "none"}, "notes_on_the_results": {"notes": ["Its energy isn't settled. Of the 27 atoms over 5.1 Å away, it moves 2 by more than the 0.5 Å that is allowed. The largest such move is Y's 0.52 Å, so the supercell may be too small for it, or the crystal unstable. In a supercell of 50 atoms that repeats every 9.8 Å, the calculation gave 0.92 eV for the vacancy on Sn2, against grey Sn (space group Fd-3m). The vacancy is set against the supercell relaxed without it, which lies 0.20 eV under the undistorted crystal. A lone vacancy's energy in this crystal may be very different, so nothing here counts as a value. A learned potential (PET-OMat) finds the crystal itself ready to distort, as DFT does, so DFT started from the undistorted crystal. Other minima weren't looked for, and one may be lower."]}, "run_times": {"this_property": ["The learned potential PET-OMat, relaxations of a supercell with a vacancy (49 atoms, 2 defect positions): 72 s on 16 vCPUs (AMD EPYC).", "r²SCAN relaxation in a fixed cell, 3 runs (18 k-points): from 1.8 min (50 atoms, 8 steps) to 4.0 min (49 atoms, 13 steps) on 16 vCPUs, summing to 9.8 min.", "r²SCAN single point, 7 runs: from 61 s (49 atoms, 18 k-points, spin-polarised) to 6.9 min (49 atoms, 144 k-points) on 16 vCPUs, summing to 18 min.", "r²SCAN single point, 2 runs (10 atoms): 32 s (90 k-points) and 4.8 min (720 k-points) on 4 vCPUs (Intel Xeon).", "Together these used 8.1 vCPU-hours.", "Its runs, timed or not, include those on the perfect crystal, but not any shared ones behind its element's energy."]}}